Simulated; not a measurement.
{"formula": "C2H6Cl4STe", "space_group": "P2_1/c", "property": "spin–orbit splittings at the band edges", "method": {"name": "r²SCAN with spin–orbit coupling", "program": "dft", "known_error": "In our tests on 11 semiconductors with no atom heavier than tellurium, r²SCAN's split-off energies were typically 5% under the measured ones (in Carrier and Wei, arXiv:cond-mat/0403409), while its gaps are usually too narrow, and its spin splittings have had only one test against measurement (Sakano et al., arXiv:1205.3005)."}, "notes": ["The bands, and so the gap, were made self-consistent with spin–orbit coupling, with no atom moved.", "The crystal has an inversion, which with time reversal keeps every level twofold, so no band's spins are split.", "Coordinates of k are in the reciprocal axes of the conventional cell.", "The remaining notes are on the crystal's structure and ground state.", "In a crystal of molecules, the gap in r²SCAN+rVV10 was typically 35 to 45% narrower than by G₀W₀ in our tests.", "With spin–orbit coupling a gap in r²SCAN+rVV10 is usually too narrow, so it needn't be nearer the real one than the gap without."], "values": {"r²SCAN_gap_without_the_coupling_eV": 2.68, "r²SCAN_gap_with_the_coupling_eV": 2.49, "valence_top_at": "near k = (0.25, 0, 0.25)", "conduction_bottom_at": "Γ", "valence_spin_splitting_meV": 0, "valence_spin_splitting_coefficient_α_eV_Å": 0, "conduction_spin_splitting_meV": 0, "conduction_spin_splitting_coefficient_α_eV_Å": 0}, "structure": {"cell": {"a": 7.213, "b": 12.94, "c": 10.796, "beta": 115.56}, "sites": [["C", "4e", 0.1175, 0.1825, 0.0275], ["C", "4e", 0.1646, 0.1408, 0.2916], ["H", "4e", 0.0242, 0.7226, 0.4893], ["H", "4e", 0.0131, 0.1729, 0.2683], ["H", "4e", 0.1061, 0.1506, 0.931], ["H", "4e", 0.2048, 0.0832, 0.3727], ["H", "4e", 0.2485, 0.2345, 0.0727], ["H", "4e", 0.2803, 0.2014, 0.3206], ["Te", "4e", 0.459, 0.5014, 0.2961], ["S", "4e", 0.1445, 0.0752, 0.1395], ["Cl", "4e", 0.1163, 0.0801, 0.7027], ["Cl", "4e", 0.3308, 0.6341, 0.1279], ["Cl", "4e", 0.3904, 0.6357, 0.4781], ["Cl", "4e", 0.44, 0.6121, 0.8387]], "relaxed_in": "r²SCAN+rVV10", "starting_structure": "a measured one from the Crystallography Open Database"}, "ground_state": {"method": "r²SCAN+rVV10", "program": "dft", "energy_above_hull_meV_per_atom": 0, "magnetic_order": "none"}, "notes_on_the_results": {"notes": ["Without the coupling, neither edge is a threefold level that lies clear of the other bands, so no split-off energy is given."]}, "run_times": {"this_property": ["r²SCAN single point, 2 runs (56 atoms): 8 s (12 k-points) and 15 s (40 k-points) on 16 vCPUs (Intel Xeon).", "r²SCAN single point with band energies, 3 runs (56 atoms, 12 k-points): from 11 s (bands at 10 k-points) to 42 s (bands at 49 k-points) on 16 vCPUs (Intel Xeon), summing to 71 s.", "r²SCAN+SOC single point with band energies (56 atoms, 12 k-points, with a search for the band edges over many further k-points): 37 s on 16 vCPUs (Intel Xeon).", "Together these used 35 vCPU-minutes."]}}